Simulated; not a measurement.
{"material": "amorphous C₅₂Si₂₄N₁₄O₁₀ at 2.413 g/cm³", "family": "covalent amorphous films", "design": {"base": "C", "second": "N", "second_percent": 14, "third": "O", "third_percent": 10, "fourth": "Si", "fourth_percent": 24, "packing": 81}, "nominal_atomic_percent": {"C": 52.0, "N": 14.0, "O": 10.0, "Si": 24.0}, "method": "One cell of this glass, which learned potentials quenched from the melt and DFT then relaxed. One cell's values scatter about the glass's. Springs hindered gas molecules from forming while it was hot, and O from bonding to C or H. The density is an input. So fast a quench leaves far more dangling bonds than a real film has, and the composition may really crystallise or unmix. VASP then calculated the cells in r²SCAN+rVV10 at one k-point, without spin. A cell counts as relaxed if no force is over 0.15 eV/Å. A learned potential proposes how the ions follow a strain or a field, and directions in which it slides are pinned. That can leave one cell's modulus a fifth too high. The moduli are Voigt's averages, an upper bound. Neighbours are counted within 0.4 Å of the sum of their covalent radii but not across four-membered rings, and their means are over the atoms other than hydrogen. The mean bond length averages each kind of bond's median, and leaves out bonds to hydrogen. The formation energy is from the elements' crystals and molecules, whose runs had their own cutoff and k-meshes, with no correction. The electrons' responses are plain r²SCAN's. The spectrum is of independent electrons on a finer mesh, with the empty bands raised by HSE06's shift. The index is at 633 nm, from ε∞ in a finite field, with that spectrum's dispersion. A defect's absorption can pull a cell's index below √ε∞.", "check_against_measurements": {"summary": "Against measurements on deposited films, at their measured densities, this method's mean error, and its root-mean-square error in a change, were: Young's modulus 15% high and 31% (9 cases, and 4 with no value); index 31% high and 76% (10 cases, and 7 with no value); dielectric constant κ 4% low and 23% (13 cases, and 1 with no value). Over amorphous materials of all sorts, they were 1% high and 2% for 50 bond lengths, and 1% high and 13% for 53 coordination numbers. The index did no better than predicting no change. No formation energy or thermal conductivity was compared.", "properties": {"Young's modulus": {"bar": "missed, with an error in a change of 31%, against a bar of 22% and 143% for predicting no change", "least_change_taken_as_resolved": "37%"}, "dielectric constant κ": {"bar": "missed, with an error in a change of 23%, against a bar of 15% and 40% for predicting no change", "least_change_taken_as_resolved": "27%"}, "mean bond length": {"bar": "missed, with an error in a change of 2.7% among films, against a bar of 2% and 22% for predicting no change", "least_change_taken_as_resolved": "4%"}, "mean coordination number": {"bar": "missed, with an error in a change of 13% (15% among films), against a bar of 10% and 69% for predicting no change", "least_change_taken_as_resolved": "17%"}}, "failed": {"refractive index": "an error in a change of 76%, against a bar of 3.5% and 18% for predicting no change"}}, "atoms_in_the_cell": {"C": 52, "N": 14, "O": 10, "Si": 24}, "density_g_per_cm3": 2.413, "youngs_modulus_gpa": 198.903, "mean_coordination": 3.24, "mean_bond_length_angstrom": 1.653, "formation_energy_ev_per_atom": -0.282, "pressure_gpa": -3.139, "bulk_modulus_gpa": 122.642, "shear_modulus_gpa": 80.875, "hse06_gap_between_levels_at_gamma_ev": 0.375, "failures": ["It gave no response to a field. Its gap in r²SCAN is under 0.25 eV, which is too narrow for a finite field."], "structure_from_the_learned_potential": {"cubic_cell_side_angstrom": 10.442, "positions_angstrom": {"C": [[0.93, 3.66, 2.617], [7.375, 4.797, 1.717], [0.472, 6.218, 3.917], [2.312, 9.61, 6.166], [4.044, 6.418, 8.425], [1.296, 7.199, 0.032], [8.355, 5.02, 9.954], [6.848, 5.319, 4.027], [4.842, 4.805, 4.855], [7.149, 5.472, 9.411], [3.154, 0.277, 6.364], [1.489, 3.982, 1.328], [8.443, 4.621, 0.822], [3.017, 8.39, 6.526], [2.727, 6.157, 7.605], [8.977, 3.581, 4.965], [3.65, 4.325, 2.369], [2.258, 7.151, 6.751], [2.212, 6.356, 10.065], [0.039, 6.091, 5.251], [4.337, 8.744, 6.84], [0.809, 7.192, 6.179], [6.566, 6.141, 7.017], [4.436, 10.244, 6.742], [2.862, 4.13, 1.177], [1.747, 3.403, 3.696], [5.601, 0.63, 6.985], [8.955, 5.482, 7.754], [0.403, 8.457, 5.444], [2.966, 3.346, 8.519], [2.595, 1.622, 6.144], [0.293, 4.642, 9.513], [7.754, 4.675, 3.084], [9.602, 8.352, 4.861], [9.682, 4.195, 1.244], [8.951, 4.032, 3.55], [9.456, 5.013, 9.074], [4.564, 5.588, 9.652], [9.114, 6.987, 5.19], [7.454, 5.714, 8.013], [3.751, 4.017, 4.945], [6.482, 2.864, 6.254], [0.33, 1.198, 0.825], [3.615, 6.785, 9.844], [4.985, 4.907, 2.322], [3.071, 3.885, 3.666], [0.388, 4.24, 0.421], [5.446, 5.158, 3.612], [1.022, 9.66, 5.681], [9.943, 3.819, 2.569], [5.953, 5.472, 10.238], [6.048, 5.112, 1.212]], "N": [[6.372, 8.382, 8.842], [1.308, 9.861, 9.279], [2.899, 0.611, 0.718], [1.44, 9.096, 1.659], [8.732, 10.412, 9.487], [9.103, 8.757, 7.776], [5.41, 2.139, 6.664], [6.774, 0.291, 7.399], [0.787, 3.757, 6.988], [0.579, 6.674, 2.846], [10.386, 0.955, 7.443], [8.654, 0.583, 5.244], [2.075, 2.168, 8.821], [3.862, 8.159, 10.344]], "O": [[7.659, 9.858, 2.961], [7.013, 1.881, 3.777], [5.325, 10.432, 10.163], [7.851, 1.349, 1.256], [5.362, 0.877, 2.085], [6.481, 8.453, 1.094], [1.927, 0.776, 3.395], [6.99, 8.448, 4.943], [4.783, 2.571, 0.052], [9.205, 8.116, 1.424]], "Si": [[1.7, 4.706, 8.256], [1.19, 2.113, 7.367], [10.172, 9.998, 8.493], [4.564, 1.077, 0.655], [1.5, 1.829, 4.611], [7.58, 9.569, 8.347], [9.901, 4.493, 6.183], [5.484, 8.816, 10.243], [3.84, 3.884, 10.045], [5.404, 7.466, 7.645], [1.651, 1.019, 9.993], [6.393, 4.78, 5.817], [7.712, 8.222, 2.115], [9.13, 0.857, 0.402], [1.552, 0.359, 1.898], [9.47, 7.228, 7.065], [10.311, 0.675, 5.72], [3.742, 2.947, 6.578], [2.183, 8.835, 0.042], [7.551, 7.016, 4.187], [7.861, 2.179, 5.181], [0.375, 7.778, 1.488], [8.211, 9.526, 4.632], [6.915, 0.933, 2.507]]}}, "structure_relaxed_by_dft": {"cubic_cell_side_angstrom": 10.442, "positions_angstrom": {"C": [[0.92, 3.664, 2.645], [7.375, 4.828, 1.71], [0.446, 6.17, 3.879], [2.324, 9.606, 6.142], [4.079, 6.396, 8.357], [1.317, 7.169, 10.426], [8.337, 4.999, 9.941], [6.851, 5.324, 4.002], [4.865, 4.812, 4.86], [7.154, 5.51, 9.39], [3.164, 0.292, 6.362], [1.481, 3.982, 1.352], [8.431, 4.604, 0.813], [3.039, 8.38, 6.468], [2.773, 6.14, 7.521], [8.92, 3.625, 4.996], [3.642, 4.356, 2.385], [2.287, 7.13, 6.677], [2.192, 6.28, 9.882], [0.042, 6.097, 5.253], [4.352, 8.742, 6.783], [0.836, 7.183, 6.131], [6.637, 6.194, 6.944], [4.442, 10.246, 6.721], [2.862, 4.125, 1.206], [1.744, 3.432, 3.728], [5.607, 0.624, 6.989], [8.984, 5.472, 7.756], [0.429, 8.45, 5.422], [2.977, 3.348, 8.557], [2.607, 1.63, 6.163], [0.265, 4.574, 9.52], [7.748, 4.692, 3.066], [9.626, 8.358, 4.855], [9.666, 4.175, 1.256], [8.929, 4.038, 3.55], [9.444, 4.966, 9.075], [4.556, 5.58, 9.63], [9.154, 6.983, 5.183], [7.486, 5.763, 8.001], [3.764, 4.04, 4.958], [6.442, 2.84, 6.257], [0.314, 1.184, 0.828], [3.584, 6.779, 9.763], [4.983, 4.938, 2.323], [3.069, 3.925, 3.687], [0.378, 4.216, 0.439], [5.451, 5.165, 3.61], [1.045, 9.671, 5.655], [9.924, 3.796, 2.588], [5.946, 5.505, 10.23], [6.04, 5.155, 1.198]], "N": [[6.357, 8.4, 8.837], [1.31, 9.855, 9.27], [2.884, 0.622, 0.761], [1.393, 9.083, 1.655], [8.721, 10.435, 9.476], [9.113, 8.767, 7.774], [5.393, 2.144, 6.695], [6.786, 0.3, 7.386], [0.813, 3.783, 7.002], [0.586, 6.659, 2.822], [10.387, 0.967, 7.435], [8.68, 0.592, 5.23], [2.105, 2.15, 8.827], [3.846, 8.132, 10.298]], "O": [[7.649, 9.855, 2.981], [6.979, 1.866, 3.804], [5.302, 10.419, 10.188], [7.824, 1.309, 1.269], [5.338, 0.856, 2.122], [6.466, 8.454, 1.105], [1.877, 0.766, 3.422], [7.014, 8.497, 5.03], [4.803, 2.561, 0.096], [9.175, 8.097, 1.45]], "Si": [[1.747, 4.801, 8.412], [1.189, 2.155, 7.388], [10.177, 10.012, 8.504], [4.544, 1.065, 0.686], [1.526, 1.861, 4.622], [7.588, 9.565, 8.359], [9.916, 4.495, 6.214], [5.461, 8.796, 10.248], [3.852, 3.87, 10.081], [5.43, 7.462, 7.605], [1.653, 1.015, 10.007], [6.466, 4.764, 5.785], [7.683, 8.173, 2.142], [9.122, 0.869, 0.405], [1.512, 0.339, 1.91], [9.476, 7.217, 7.096], [10.328, 0.714, 5.713], [3.717, 2.998, 6.613], [2.166, 8.798, 0.054], [7.514, 7.016, 4.318], [7.863, 2.173, 5.183], [0.364, 7.724, 1.414], [8.23, 9.539, 4.622], [6.892, 0.92, 2.526]]}}, "run_times": ["melt and quenches on learned NEPs in LAMMPS, and an anneal on PET-MAD-S 1.6, 6 runs (100 atoms): 5,150 to 7,819 s each on 4 vCPUs (AMD EPYC).", "r²SCAN+rVV10 relaxation in VASP, 6 runs (100 atoms): 308 to 884 s each on 16 vCPUs (AMD EPYC, Intel Xeon).", "r²SCAN response to a field in VASP (100 atoms): 1,700 s on 16 vCPUs (AMD EPYC).", "r²SCAN+rVV10 force constants in VASP (100 atoms): 337 s on 16 vCPUs (Intel Xeon).", "r²SCAN+rVV10 elastic constants in VASP, 6 runs (100 atoms): 785 to 1,104 s each on 16 vCPUs (AMD EPYC, Intel Xeon).", "HSE06 levels in VASP, 4 runs (100 atoms): 113 to 360 s each on 16 vCPUs (AMD EPYC, Intel Xeon).", "r²SCAN optical spectrum in VASP, 4 runs (100 atoms): 256 to 750 s each on 16 vCPUs (AMD EPYC, Intel Xeon).", "r²SCAN response to a field in VASP, with no result, 3 runs: 101 to 3,265 s each on 16 vCPUs (AMD EPYC)."]}